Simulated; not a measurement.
{"formula": "HfNiZn2", "space_group": "Cmcm", "property": "relaxed structure and formation energy", "method": {"name": "r²SCAN", "program": "dft", "known_error": "On alloys and other crystals with few anions or none in our tests, it missed measured formation enthalpies by 0.05 eV per atom and volumes by 1.5% on average. Its competing phases and elements may have used any of our builds. Put on one zero, their energies agreed within 0.13 meV per atom in nine of ten, but about one magnetic run in fifty ended in another state."}, "notes": ["A learned potential took the relaxation's first steps, and DFT finished it. No distortion of lower symmetry was looked for, except any that an order of spins or orbitals brings, so the crystal may be unstable against one.", "The values with spin–orbit coupling rest on a further run, with no atom moved. All the others leave it out.", "The hull is built from a list of measured and predicted phases of these elements, in the same method. Most of those were relaxed by a learned potential and then loosely by DFT, which in a few left the potential's cell as it was.", "In our tests the cohesive energies of 22 transition metals missed by 0.4 eV per atom on average, and a compound carries its elements' errors in proportion.", "The states at the Fermi level are averaged over about 0.1 eV.", "A label such as Zn1 counts that element's sites, in the structure's order.", "The formation energy is relative to hcp Hf, ferromagnetic fcc Ni and hcp Zn.", "Our list of phases has no other structure of this formula, so none was compared."], "structure": {"cell": {"a": 3.106, "b": 19.103, "c": 4.04}, "sites": [["Hf", "4c", 0, 0.1104, 0.25], ["Ni", "4c", 0, 0.3426, 0.25], ["Zn", "4c", 0, 0.4676, 0.25], ["Zn", "4c", 0, 0.7403, 0.25]], "relaxed_in": "r²SCAN", "before_relaxation": {"source": "a calculated one from the Alexandria database", "space_group": "Cmcm", "cell": {"a": 3.126, "b": 19.399, "c": 4.078}, "sites": [["Hf", "4c", 0, 0.1106, 0.25], ["Ni", "4c", 0, 0.3429, 0.25], ["Zn", "4c", 0, 0.4673, 0.25], ["Zn", "4c", 0, 0.7396, 0.25]]}}, "values": {"formation_energy_eV_per_atom": -0.295, "energy_above_hull_meV_per_atom": 64, "cohesive_energy_eV_per_atom": 3.78, "band_gap_eV": 0.0, "states_at_fermi_level_per_eV_per_atom": 0.4, "unenhanced_sommerfeld_coefficient_mJ_per_K2_per_mol_of_atoms": 0.94, "density_g_per_cm3": 10.2, "volume_Å3_per_atom": 14.98, "magnetic_order": "none", "formation_energy_with_spin_orbit_eV_per_atom": -0.296, "band_gap_with_spin_orbit_eV": 0.0, "states_at_fermi_level_with_spin_orbit_per_eV_per_atom": 0.4, "dimensions_of_bonding": 3, "is_polar": false, "nearest_neighbours_Å": {"Zn–Zn": 2.37, "Ni–Zn": 2.39, "Hf–Ni": 2.7}, "neighbours": {"Hf": "4 Ni at 2.70 Å, 8 Zn (2 at 2.93, 4 at 2.95 and 2 at 3.14 Å) and 2 Hf at 3.11 Å", "Ni": "5 Zn (1 at 2.39, 2 at 2.50 and 2 at 2.57 Å) and 4 Hf at 2.70 Å", "Zn1": "2 Zn at 2.37 Å, 1 Ni at 2.39 Å and 6 Hf (4 at 2.95 and 2 at 3.14 Å) [2 more Zn at 3.11 Å]", "Zn2": "4 Ni (2 at 2.50 and 2 at 2.57 Å), 4 Zn at 2.57 Å and 2 Hf at 2.93 Å"}, "shortest_distances_of_other_pairs_Å": {"Ni–Ni": 3.11}, "lowest_mixture_of_other_formulas": [{"formula": "Hf2Ni2Zn3", "space_group": "C2/m", "share_of_atoms": 0.819, "formation_energy_eV_per_atom": -0.396, "structure_is_by_analogy": true}, {"formula": "Ni2Zn11", "space_group": "I-43m", "share_of_atoms": 0.104, "formation_energy_eV_per_atom": -0.168, "structure_is_from": "the Materials Project"}, {"formula": "Hf6Zn23", "space_group": "Fm-3m", "share_of_atoms": 0.077, "formation_energy_eV_per_atom": -0.219, "structure_is_from": "Alexandria"}], "energy_above_that_mixture_meV_per_atom": 64}, "notes_on_the_results": {"notes": ["No lower state came from starting with parallel or opposed spins."]}, "run_times": {"relaxation_and_ground_state": ["The learned potential PET-OMat, first guess at the structure, which DFT may not use (8 atoms): 11 s on 4 vCPUs (AMD EPYC).", "r²SCAN single point, 7 runs (8 atoms): from 18 s (384 k-points, light settings) to 66 s (384 k-points, spin-polarised, light settings) on 4 vCPUs (Intel Xeon), summing to 4.7 min.", "r²SCAN single point, 4 runs (16 atoms, 192 k-points, spin-polarised, light settings): 14 to 37 s each on 16 vCPUs (Intel Xeon), summing to 94 s.", "r²SCAN relaxation, 2 runs (8 atoms): 20 s (800 k-points, 4 steps) and 21 s (384 k-points, 6 steps) on 16 vCPUs (Intel Xeon).", "r²SCAN single point with band energies (8 atoms, 450 k-points, bands at 346 k-points): 33 s on 16 vCPUs (Intel Xeon).", "r²SCAN single point with density of states (8 atoms, 200 k-points, 1,600-point k-mesh for the density of states): 15 s on 16 vCPUs (Intel Xeon).", "r²SCAN+SOC single point with density of states (8 atoms, 200 k-points, 1,600-point k-mesh for the density of states): 50 s on 16 vCPUs (Intel Xeon).", "Together these used 82 vCPU-minutes."]}}